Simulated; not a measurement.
{"formula": "Cu2Mn2O7", "space_group": "Fdd2", "property": "magnetic ground state among collinear orders", "method": {"name": "r²SCAN+U (U = 1.7 eV on Mn)", "program": "dft", "known_error": "On oxides and halides with a U in our tests, it told rightly whether a magnet has a net moment or is an antiferromagnet in 158 of 184, missed measured ordered moments by 0.3 μB on average, and gave an order to 10 of 11 that really have none. Its competing phases and elements may have used any of our builds. Put on one zero, their energies agreed within 0.13 meV per atom in nine of ten, but about one magnetic run in fifty ended in another state."}, "notes": ["The moments are spins alone, and a site's is that within a sphere whose radius is about 0.4 of its atom's shortest bond.", "A label such as O2 counts that element's sites, in the structure's order.", "r²SCAN binds monovalent Cu in oxides too weakly against divalent Cu and the metal, by about 0.1 eV for each Cu atom in our test against measurement. So it makes Cu₂O unstable against CuO and Cu, though the real one is stable."], "caution": "Some of these results are doubtful; see the notes after them.", "structure": {"cell": {"a": 8.012, "b": 20.019, "c": 6.43}, "sites": [["Cu", "16b", 0.0998, 0.0816, 0], ["Mn", "16b", 0.0999, 0.3027, 0.74], ["O", "8a", 0, 0, 0.3802], ["O", "16b", 0.0685, 0.2436, 0.2701], ["O", "16b", 0.0871, 0.3561, 0.5293], ["O", "16b", 0.0667, 0.0869, 0.7039]], "relaxed_in": "r²SCAN+U (U = 1.7 eV on Mn)", "starting_structure": "a guess, made by putting other elements into another crystal's structure, and relaxing or resizing it with learned potentials"}, "values": {"magnetic_order": "ferrimagnetic", "kind_of_order_is_decided_in_this_method": true, "net_moment_μB_per_formula_unit": 2.0, "magnetisation_T": 0.18, "site_moments_μB": {"Cu": -0.62, "Mn": 1.59, "O2": -0.12, "O3": -0.16, "O4": -0.04}, "list_of_orders": [{"order": "the ground state's order (spins opposed in none of the Cu–Cu pairs at 3.10 Å, none of the Mn–Mn pairs at 3.20 Å, all of the Cu–Mn pairs at 3.21 Å, all at 3.35 Å and all at 3.74 Å)", "energy_meV_per_magnetic_atom": 0}, {"order": "spins opposed in half of the Cu–Cu pairs at 3.10 Å, all of the Mn–Mn pairs at 3.20 Å, half of the Cu–Mn pairs at 3.21 Å, all at 3.35 Å and half at 3.74 Å", "energy_meV_per_magnetic_atom": 7.8}, {"order": "spins opposed in all of the Cu–Cu pairs at 3.10 Å, none of the Mn–Mn pairs at 3.20 Å, none of the Cu–Mn pairs at 3.21 Å, all at 3.35 Å and none at 3.74 Å", "energy_meV_per_magnetic_atom": 19.4}]}, "ground_state": {"method": "r²SCAN+U", "program": "dft", "energy_above_hull_meV_per_atom": 231}, "notes_on_the_results": {"notes": ["By their coarse meshes of k-points, the list's energies can be several meV off.", "Spins are parallel out to 3.10 Å, and opposed in all of the Cu–Mn pairs at 3.21 Å and in all at 3.23 Å. The pairs that O bridges at over 140° are Cu–O–Mn at 3.35 Å (143°), all opposed.", "This is the lowest state found from 47 collinear starts. The list's distances and energies, per Cu or Mn atom, are from rougher runs with fewer k-points, on the structure relaxed from parallel spins. Some spins of a parallel start turned over by themselves, so there is no relaxed parallel state to compare with. The list leaves out further states, from +26 up.", "The electrons with a U may settle in several states, and this is the lowest that a search found in this cell.", "The crystal has moments on Cu, which has no U, and in our tests on such compounds the gap in r²SCAN+U was typically a third of HSE06's."]}}